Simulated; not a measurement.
{"formula": "Ta3VMn2", "space_group": "P4/mmm", "property": "relaxed structure and formation energy", "method": {"name": "r²SCAN", "program": "our DFT code", "known_error": "On magnetic metals in our tests, it missed measured formation enthalpies by 0.08 eV per atom and volumes by 2% on average. Its competing phases and elements may have used any of our builds. Put on one zero, their energies agreed within 0.13 meV per atom in nine of ten, but about one magnetic run in fifty ended in another state."}, "notes": ["A learned potential took the relaxation's first steps, and DFT finished it. No distortion of lower symmetry was looked for, except any that an order of spins or orbitals brings, so the crystal may be unstable against one.", "The values with spin–orbit coupling rest on a further run, with no atom moved and the spins started along c. All the others leave it out. In our tests on six compounds, our DFT code and VASP differed by 0.01 eV per atom on average in the coupling's effect on the formation energy.", "The hull is built from a list of measured and predicted phases of these elements, in the same method. Most of those were relaxed by a learned potential and then loosely by DFT, which in a few left the potential's cell as it was.", "In our tests the cohesive energies of 22 transition metals missed by 0.4 eV per atom on average, and a compound carries its elements' errors in proportion.", "The states at the Fermi level are averaged over about 0.1 eV.", "A label such as Ta1 counts that element's sites, in the structure's order.", "The formation energy is relative to bcc Ta, bcc V and antiferromagnetic δ-Mn (lower in r²SCAN than its usual form).", "Our list of phases has no other structure of this formula, so none was compared."], "caution": "Some of these results are doubtful; see the notes after them.", "structure": {"cell": {"a": 3.064, "c": 9.363}, "sites": [["Ta", "1a", 0, 0, 0], ["Ta", "2g", 0, 0, 0.3238], ["V", "1d", 0.5, 0.5, 0.5], ["Mn", "2h", 0.5, 0.5, 0.1617]], "relaxed_in": "r²SCAN", "before_relaxation": {"source": "a calculated one from the Alexandria database", "space_group": "P4/mmm", "cell": {"a": 3.082, "c": 9.386}, "sites": [["Ta", "1a", 0, 0, 0], ["Ta", "2g", 0, 0, 0.3254], ["V", "1d", 0.5, 0.5, 0.5], ["Mn", "2h", 0.5, 0.5, 0.162]]}}, "values": {"formation_energy_eV_per_atom": -0.085, "energy_above_hull_meV_per_atom": 52, "cohesive_energy_eV_per_atom": 5.92, "band_gap_eV": 0.0, "states_at_fermi_level_per_eV_per_atom": 0.52, "unenhanced_sommerfeld_coefficient_mJ_per_K2_per_mol_of_atoms": 1.22, "density_g_per_cm3": 13.29, "volume_Å3_per_atom": 14.65, "magnetic_order": "antiferromagnetic", "kind_of_order_is_decided_in_this_method": true, "net_moment_μB_per_formula_unit": 0.0, "formation_energy_with_spin_orbit_eV_per_atom": -0.099, "band_gap_with_spin_orbit_eV": 0.0, "states_at_fermi_level_with_spin_orbit_per_eV_per_atom": 0.51, "dimensions_of_bonding": 3, "is_polar": false, "nearest_neighbours_Å": {"Ta–Mn": 2.64, "Ta–V": 2.72}, "neighbours": {"Ta1": "8 Mn at 2.64 Å and 6 Ta (2 at 3.03 and 4 at 3.06 Å)", "Ta2": "4 Mn at 2.65 Å, 4 V at 2.72 Å and 6 Ta (1 at 3.03, 4 at 3.06 and 1 at 3.30 Å)", "V": "8 Ta at 2.72 Å, 4 V at 3.06 Å and 2 Mn at 3.17 Å", "Mn": "8 Ta (4 at 2.64 and 4 at 2.65 Å), 5 Mn (1 at 3.03 and 4 at 3.06 Å) and 1 V at 3.17 Å"}, "lowest_mixture_of_other_formulas": [{"formula": "TaMn", "space_group": "Pm-3m", "share_of_atoms": 0.556, "formation_energy_eV_per_atom": -0.131, "structure_is_by_analogy": true}, {"formula": "Ta2V3Mn", "space_group": "R-3m", "share_of_atoms": 0.333, "formation_energy_eV_per_atom": -0.191, "structure_is_from": "the Materials Project"}, {"formula": "Ta", "space_group": "P-42_1m", "share_of_atoms": 0.111, "formation_energy_eV_per_atom": -0.01, "lies_below_the_elements_reference": true, "structure_is_from": "the Materials Project"}], "energy_above_that_mixture_meV_per_atom": 52}, "notes_on_the_results": {"notes": ["Only some starts reach its moments, and DFT often gives such a metal moments that the real one lacks, so this one's may not be real."]}, "run_times": {"relaxation_and_ground_state": ["The learned potential PET-OMat, first guess at the structure, which DFT may not use (6 atoms): 10 s on 4 vCPUs (AMD EPYC).", "Our DFT code, r²SCAN single point, 33 runs: from 7 s (6 atoms, 486 k-points, light settings) to 52 s (12 atoms, 294 k-points, spin-polarised, light settings) on 4 vCPUs (AMD EPYC), summing to 12 min.", "Our DFT code, r²SCAN single point, 8 runs (12 atoms, spin-polarised): from 12 s (300 k-points, light settings) to 19 s (400 k-points, light settings) on 16 vCPUs, summing to 2.0 min.", "Our DFT code, r²SCAN relaxation (6 atoms, 432 k-points, 4 steps): 11 s on 4 vCPUs (AMD EPYC).", "Our DFT code, r²SCAN relaxation, 6 runs: from 7 s (6 atoms, 972 k-points, 3 steps) to 28 s (12 atoms, 196 k-points, spin-polarised, 7 steps) on 16 vCPUs, summing to 97 s.", "Our DFT code, r²SCAN single point, 3 runs (6 atoms, spin-polarised, light settings): from 33 s (432 k-points) to 47 s (486 k-points) on 4 vCPUs (AMD EPYC), summing to 1.9 min.", "Our DFT code, r²SCAN single point with band energies (12 atoms, 512 k-points, bands at 127 k-points, spin-polarised): 24 s on 16 vCPUs (AMD EPYC).", "Our DFT code, r²SCAN single point with density of states (12 atoms, 147 k-points, 1,176-point k-mesh for the density of states, spin-polarised): 16 s on 16 vCPUs (AMD EPYC).", "Our DFT code, r²SCAN+SOC single point with density of states (12 atoms, 147 k-points, 1,176-point k-mesh for the density of states): 42 s on 16 vCPUs (AMD EPYC).", "Together these used 2.3 vCPU-hours."]}}